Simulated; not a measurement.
{"material": "amorphous Mg₀.₇Sc₀.₃O₁.₁₅ on GaN", "family": "amorphous insulators on GaN and silicon carbide", "design": {"channel": "GaN", "host": "Mg", "guest": "Sc", "share": 0.3, "nitrogen": 0}, "what": "one cell of amorphous Mg₀.₇Sc₀.₃O₁.₁₅", "formula": "Mg42Sc18O69", "method": "Quenched from the melt with the learned potential PET-MAD, which also gave the vibrations, and relaxed with its cell in r²SCAN (our DFT code). The gap with vibrations is from one snapshot, so its difference from the gap at rest is noisy. A gap is at Γ. It passes over one filled level for every 20 anions, and up to as many empty ones that are spread over fewer than ten atoms. The optical permittivity is from r²SCAN in VASP.", "check_against_measurements": {"summary": "Barriers for holes were compared with 18 photoemission values from three groups, mostly of simple oxides on GaN. A change of insulator within one group's values was 0.63 eV off, against 1.03 eV for predicting no change, but among the metal oxides alone it was hardly better than predicting no change. Barriers for electrons failed the same check (1.6 eV off, no better than no change), and oxynitrides, the interface's own dipole and the other properties are unchecked.", "properties": {"barrier for holes": {"bar": "missed, with an error in a change of 0.63 eV, where 0.5 was allowed and predicting no change gives 1.03", "least_change_taken_as_resolved": "0.65 eV"}}, "failed": {"barrier for electrons": "an error in a change of 1.63 eV, against a bar of 0.50 and 1.60 for predicting no change"}}, "known_limit": "Against 12 measured cases on GaN and SiC, ten of this method's conduction edges were within about 0.8 eV, as often high as low. MgO's was about 3 eV too low, and that of an oxide of Al and Ti 1.5 eV too high. So a change in the barrier for electrons between insulators was no better than predicting none.", "caveats": ["By our own rule, a cell is partly crystallised if its cations' strongest Bragg peak is over half a perfect crystal's. Glassy ones have 0.15 to 0.4 of it, and some lie between.", "The hybrid's gaps of these glasses can miss those of real films by about 2 eV either way. Silica's is 9.9 eV against a measured 8.9 (Afanas'ev and Stesmans, 2000), and MgO's barriers on GaN are 2.3 eV for holes and 0.1 for electrons, against a measured 1.2 and 2.8 (Supardan and colleagues, 2019)."], "quench_ps": 14.7, "partly_crystallised": false, "density_g_cm3": 3.167, "optical_permittivity_zz": 3.298, "gap_ev": {"r2scan": 3.854, "hse06": 4.84, "dielectric_dependent_pbe0": 6.067, "dielectric_dependent_pbe0_with_vibrations": 5.773}, "cations": {"Mg": {"anions_around": 4.595, "median_bond_angstrom": 2.017}, "Sc": {"anions_around": 5.611, "median_bond_angstrom": 2.086}}, "largest_force_left_ev_angstrom": 0.025, "structure_from_learned_potential": {"lattice_angstrom": [[11.55, 0.0, 0.0], [0.0, 11.55, 0.0], [0.0, 0.0, 11.55]], "sites_fractional": [["O", 0.2879, 0.0917, 0.3344], ["Mg", 0.4729, 0.3502, 0.0933], ["Mg", 0.6534, 0.1527, 0.4478], ["O", 0.9311, 0.2732, 0.9876], ["O", 0.8994, 0.1105, 0.6077], ["Mg", 0.2013, 0.9011, 0.7178], ["Mg", 0.8143, 0.9966, 0.1823], ["Mg", 0.0172, 0.7778, 0.8766], ["O", 0.3392, 0.3136, 0.1936], ["O", 0.3276, 0.4339, 0.669], ["Sc", 0.0616, 0.3013, 0.4031], ["Mg", 0.8643, 0.8156, 0.6305], ["Sc", 0.3986, 0.2309, 0.351], ["O", 0.6456, 0.7232, 0.7776], ["O", 0.3133, 0.8578, 0.8517], ["O", 0.6601, 0.1251, 0.865], ["O", 0.7623, 0.4902, 0.9179], ["Mg", 0.4285, 0.6155, 0.1159], ["Mg", 0.086, 0.3177, 0.939], ["O", 0.0272, 0.4691, 0.3096], ["Mg", 0.7618, 0.3443, 0.5594], ["O", 0.5385, 0.3664, 0.7773], ["O", 0.8543, 0.7626, 0.9258], ["O", 0.3698, 0.7837, 0.1264], ["O", 0.1363, 0.5434, 0.5987], ["Mg", 0.0345, 0.8563, 0.1344], ["Sc", 0.1584, 0.5757, 0.0101], ["O", 0.0644, 0.6958, 0.3705], ["Sc", 0.883, 0.431, 0.0518], ["Sc", 0.7788, 0.7713, 0.3794], ["O", 0.4169, 0.8691, 0.3813], ["O", 0.6208, 0.3887, 0.1649], ["O", 0.9824, 0.0345, 0.1443], ["Mg", 0.0683, 0.0456, 0.945], ["Sc", 0.3519, 0.49, 0.3226], ["O", 0.2677, 0.5508, 0.1671], ["Mg", 0.8141, 0.1724, 0.9321], ["O", 0.7446, 0.1424, 0.0965], ["O", 0.0961, 0.6237, 0.8456], ["Mg", 0.7918, 0.6422, 0.8199], ["Mg", 0.972, 0.0083, 0.7278], ["O", 0.8257, 0.5982, 0.3812], ["Sc", 0.547, 0.8392, 0.1072], ["Mg", 0.4993, 0.3351, 0.5973], ["O", 0.588, 0.0083, 0.5103], ["O", 0.0626, 0.4431, 0.0568], ["O", 0.4323, 0.6241, 0.7534], ["Mg", 0.2211, 0.1797, 0.7914], ["Mg", 0.9468, 0.2049, 0.1431], ["Mg", 0.6458, 0.5196, 0.0463], ["O", 0.9241, 0.3558, 0.5009], ["Mg", 0.5956, 0.4526, 0.3279], ["Sc", 0.7051, 0.2484, 0.2348], ["Mg", 0.3732, 0.844, 0.549], ["O", 0.2544, 0.4603, 0.9058], ["Mg", 0.7771, 0.9165, 0.8831], ["O", 0.217, 0.3879, 0.3934], ["O", 0.1264, 0.0466, 0.7768], ["Mg", 0.0724, 0.6863, 0.6687], ["O", 0.5056, 0.9915, 0.1804], ["O", 0.6336, 0.8133, 0.2921], ["O", 0.4727, 0.1992, 0.0104], ["O", 0.6104, 0.6857, 0.0613], ["Sc", 0.1635, 0.4743, 0.7555], ["O", 0.7119, 0.7416, 0.5418], ["Mg", 0.2628, 0.8782, 0.0092], ["O", 0.485, 0.8995, 0.6954], ["Mg", 0.124, 0.5507, 0.4324], ["Mg", 0.2068, 0.7042, 0.2557], ["O", 0.2382, 0.7534, 0.6245], ["Mg", 0.1626, 0.3925, 0.1992], ["Mg", 0.5922, 0.6344, 0.6395], ["O", 0.0969, 0.3193, 0.7683], ["O", 0.554, 0.1756, 0.314], ["Sc", 0.3403, 0.9398, 0.2441], ["O", 0.8288, 0.579, 0.1309], ["O", 0.3914, 0.1398, 0.7665], ["O", 0.4788, 0.4948, 0.0015], ["O", 0.0963, 0.8799, 0.9813], ["O", 0.1827, 0.1881, 0.9619], ["O", 0.0793, 0.6855, 0.1262], ["O", 0.7801, 0.0895, 0.3357], ["O", 0.3843, 0.2149, 0.5286], ["O", 0.4963, 0.5813, 0.2712], ["O", 0.0225, 0.845, 0.713], ["Sc", 0.3238, 0.612, 0.591], ["Mg", 0.0549, 0.8601, 0.3986], ["O", 0.8192, 0.2831, 0.7371], ["Sc", 0.9624, 0.6269, 0.2483], ["Mg", 0.9814, 0.2629, 0.6481], ["Mg", 0.5158, 0.2173, 0.8453], ["O", 0.713, 0.3468, 0.3917], ["O", 0.8566, 0.3362, 0.201], ["O", 0.1642, 0.877, 0.2595], ["Sc", 0.746, 0.1252, 0.6987], ["Mg", 0.5621, 0.9664, 0.3459], ["O", 0.0874, 0.2368, 0.2376], ["O", 0.0618, 0.036, 0.4049], ["O", 0.9008, 0.0387, 0.8807], ["O", 0.8961, 0.8703, 0.4675], ["O", 0.5178, 0.9222, 0.9481], ["Sc", 0.7808, 0.7418, 0.0812], ["O", 0.716, 0.9129, 0.0606], ["Sc", 0.4162, 0.477, 0.8366], ["Sc", 0.13, 0.0645, 0.244], ["Mg", 0.7064, 0.4038, 0.7805], ["Mg", 0.811, 0.5918, 0.5533], ["O", 0.6401, 0.2264, 0.5978], ["O", 0.1289, 0.2305, 0.5459], ["Mg", 0.4994, 0.7204, 0.3707], ["O", 0.2837, 0.6201, 0.4052], ["Mg", 0.4132, 0.9888, 0.8281], ["O", 0.8819, 0.8073, 0.2177], ["Mg", 0.2627, 0.3326, 0.5505], ["Mg", 0.8984, 0.0411, 0.4528], ["Mg", 0.8591, 0.4273, 0.3491], ["Mg", 0.6347, 0.8814, 0.6187], ["O", 0.289, 0.9836, 0.5887], ["O", 0.6948, 0.4911, 0.6271], ["O", 0.4629, 0.3991, 0.4249], ["O", 0.4707, 0.6903, 0.535], ["O", 0.7684, 0.9393, 0.7087], ["Mg", 0.3097, 0.1761, 0.07], ["O", 0.8974, 0.6528, 0.6803], ["Sc", 0.5937, 0.068, 0.0338], ["O", 0.2588, 0.0216, 0.1092], ["Mg", 0.4371, 0.0706, 0.6049], ["Mg", 0.2046, 0.0859, 0.4928], ["Sc", 0.4865, 0.7771, 0.8214]]}, "structure_after_r2scan": {"lattice_angstrom": [[11.588, 0.208, 0.079], [0.208, 11.727, 0.115], [0.079, 0.115, 11.326]], "sites_fractional": [["O", 0.2882, 0.0916, 0.3345], ["Mg", 0.4706, 0.3528, 0.0876], ["Mg", 0.6515, 0.1439, 0.4452], ["O", 0.9329, 0.2756, 0.9871], ["O", 0.9006, 0.1125, 0.6073], ["Mg", 0.2007, 0.8982, 0.7211], ["Mg", 0.8152, 0.0026, 0.18], ["Mg", 0.0165, 0.7776, 0.8833], ["O", 0.3356, 0.3141, 0.1897], ["O", 0.328, 0.4331, 0.666], ["Sc", 0.0585, 0.307, 0.4048], ["Mg", 0.8656, 0.8156, 0.6339], ["Sc", 0.3966, 0.2297, 0.3473], ["O", 0.6432, 0.7157, 0.7787], ["O", 0.3151, 0.854, 0.8559], ["O", 0.6597, 0.1182, 0.8655], ["O", 0.7634, 0.4912, 0.9183], ["Mg", 0.4298, 0.6215, 0.1122], ["Mg", 0.0879, 0.3172, 0.9406], ["O", 0.0258, 0.4704, 0.3084], ["Mg", 0.7566, 0.3442, 0.5558], ["O", 0.5397, 0.3617, 0.7745], ["O", 0.8512, 0.7664, 0.9273], ["O", 0.371, 0.7868, 0.1294], ["O", 0.1369, 0.5464, 0.5993], ["Mg", 0.0335, 0.8578, 0.1376], ["Sc", 0.1622, 0.5722, 0.0103], ["O", 0.0645, 0.6961, 0.3688], ["Sc", 0.8847, 0.4331, 0.0515], ["Sc", 0.7839, 0.7735, 0.3816], ["O", 0.4189, 0.8642, 0.3843], ["O", 0.6172, 0.3905, 0.1597], ["O", 0.9833, 0.0371, 0.1448], ["Mg", 0.0648, 0.0482, 0.9462], ["Sc", 0.3505, 0.49, 0.3183], ["O", 0.2713, 0.554, 0.1621], ["Mg", 0.815, 0.1838, 0.9244], ["O", 0.744, 0.1479, 0.0944], ["O", 0.1002, 0.6255, 0.8466], ["Mg", 0.7929, 0.6443, 0.8238], ["Mg", 0.9737, 0.0073, 0.7276], ["O", 0.8318, 0.6038, 0.3829], ["Sc", 0.5442, 0.8434, 0.1054], ["Mg", 0.4949, 0.3293, 0.5932], ["O", 0.5846, 0.0055, 0.5093], ["O", 0.0641, 0.4436, 0.0564], ["O", 0.428, 0.6235, 0.7551], ["Mg", 0.2197, 0.175, 0.7886], ["Mg", 0.945, 0.2059, 0.1451], ["Mg", 0.6428, 0.524, 0.044], ["O", 0.9204, 0.3605, 0.5047], ["Mg", 0.59, 0.4511, 0.3252], ["Sc", 0.7053, 0.2542, 0.2339], ["Mg", 0.3761, 0.84, 0.5544], ["O", 0.2559, 0.4532, 0.9059], ["Mg", 0.7763, 0.9264, 0.8879], ["O", 0.2151, 0.3892, 0.3909], ["O", 0.1253, 0.0471, 0.7747], ["Mg", 0.0751, 0.6884, 0.671], ["O", 0.5023, 0.992, 0.185], ["O", 0.6368, 0.8081, 0.2894], ["O", 0.4727, 0.2026, 0.0097], ["O", 0.6076, 0.6902, 0.0558], ["Sc", 0.1633, 0.4729, 0.7559], ["O", 0.7149, 0.7436, 0.5452], ["Mg", 0.2585, 0.878, 0.0136], ["O", 0.4837, 0.8896, 0.6955], ["Mg", 0.1235, 0.5501, 0.4311], ["Mg", 0.2085, 0.7049, 0.2531], ["O", 0.237, 0.7537, 0.6222], ["Mg", 0.1628, 0.3879, 0.2002], ["Mg", 0.5965, 0.6344, 0.6367], ["O", 0.0971, 0.3217, 0.7661], ["O", 0.5559, 0.1831, 0.3094], ["Sc", 0.3391, 0.9393, 0.2482], ["O", 0.8324, 0.5823, 0.1314], ["O", 0.3918, 0.1343, 0.7664], ["O", 0.4785, 0.5007, 0.9973], ["O", 0.0938, 0.8834, 0.9807], ["O", 0.1828, 0.1856, 0.9608], ["O", 0.0825, 0.6884, 0.1215], ["O", 0.7845, 0.093, 0.3357], ["O", 0.3832, 0.2133, 0.5285], ["O", 0.4947, 0.5815, 0.2687], ["O", 0.0226, 0.8454, 0.7154], ["Sc", 0.3236, 0.6108, 0.5884], ["Mg", 0.0607, 0.8571, 0.4055], ["O", 0.8143, 0.2758, 0.7497], ["Sc", 0.9657, 0.6292, 0.2455], ["Mg", 0.9785, 0.2615, 0.653], ["Mg", 0.5147, 0.212, 0.8406], ["O", 0.7125, 0.3552, 0.3888], ["O", 0.8564, 0.339, 0.2013], ["O", 0.1654, 0.8762, 0.2598], ["Sc", 0.7471, 0.1229, 0.7], ["Mg", 0.5593, 0.9549, 0.3484], ["O", 0.0845, 0.2359, 0.241], ["O", 0.0656, 0.0301, 0.4089], ["O", 0.8981, 0.0434, 0.8796], ["O", 0.8984, 0.8714, 0.4687], ["O", 0.5194, 0.9254, 0.9486], ["Sc", 0.7771, 0.7448, 0.0859], ["O", 0.7147, 0.9188, 0.0647], ["Sc", 0.4159, 0.4743, 0.8332], ["Sc", 0.1296, 0.0644, 0.244], ["Mg", 0.7053, 0.4055, 0.7833], ["Mg", 0.82, 0.589, 0.5577], ["O", 0.6423, 0.2235, 0.5935], ["O", 0.1286, 0.2308, 0.5462], ["Mg", 0.5032, 0.7166, 0.3668], ["O", 0.2814, 0.6167, 0.4038], ["Mg", 0.412, 0.9825, 0.8278], ["O", 0.8823, 0.8073, 0.2159], ["Mg", 0.2601, 0.3314, 0.5505], ["Mg", 0.9018, 0.04, 0.453], ["Mg", 0.8555, 0.4351, 0.3455], ["Mg", 0.6361, 0.8802, 0.6238], ["O", 0.2903, 0.9813, 0.5912], ["O", 0.7013, 0.4922, 0.6286], ["O", 0.4594, 0.3943, 0.4211], ["O", 0.4718, 0.6809, 0.5316], ["O", 0.7672, 0.9397, 0.7097], ["Mg", 0.3113, 0.1747, 0.0678], ["O", 0.9016, 0.6546, 0.6837], ["Sc", 0.5952, 0.0709, 0.0369], ["O", 0.2589, 0.0219, 0.1088], ["Mg", 0.4338, 0.066, 0.6016], ["Mg", 0.2022, 0.0843, 0.495], ["Sc", 0.4858, 0.7686, 0.8269]]}, "run_times": ["r²SCAN and HSE06 on the channel's crystal in our DFT code (4 atoms): 11 s on 16 vCPUs (Intel Xeon).", "melt, quench and vibrations of the glass with PET-MAD, 6 runs (129 atoms): 1,053 to 1,224 s each on 4 vCPUs (Intel Xeon).", "r²SCAN relaxation of the glass in our DFT code, 6 runs (129 atoms): 95 to 346 s each on 16 vCPUs (AMD EPYC, Intel Xeon).", "levels of the glass in our DFT code, once with HSE06 and twice with dielectric-dependent PBE0, 6 runs (129 atoms): 349 to 527 s each on 16 vCPUs (AMD EPYC).", "melt and quench of the insulator on the channel with PET-MAD, 10 runs (306 atoms): 1,740 to 3,187 s each on 16 vCPUs (AMD EPYC).", "r²SCAN relaxation of the stack in our DFT code, 10 runs (396 atoms): 299 to 756 s each on 16 vCPUs (AMD EPYC, Intel Xeon)."]}